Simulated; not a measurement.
{"formula": "Ag2InGaTe4", "space_group": "I-42m", "property": "surface energy and band edges", "of": {"face": "(1 1 0)", "terminations": ["half a plane of Te, with 2 Ag at 0.11 Å beneath it as cut", "half a plane of Te, with InGaTe2 at 2.10 Å beneath it as cut"]}, "method": {"name": "r²SCAN+rVV10 on a slab", "program": "dft"}, "notes": ["The cut leaves half of one plane on each side, and a face that ends in a whole plane can have very different values.", "The cut breaks 5.2 Ag–Te (2.75 Å), 2.6 In–Te (2.82 Å) and 0.9 Ga–Te (2.64 Å) bonds per nm², for the two new faces together.", "The slab's two sides differ, so its energy and stress are their means, and any pair of numbers is in the order of the terminations.", "The slab is bare and stoichiometric. A learned potential (PET-OMat) chose its cut and starting positions, from which r²SCAN+rVV10 relaxed it, with its middle held.", "The values leave out spin–orbit coupling.", "The remaining notes are on the crystal's structure and ground state.", "r²SCAN+rVV10 puts Cu's and Ag's filled d levels too high, so such a compound's gap is typically 0.6 to 1.1 eV too narrow, and can close.", "With spin–orbit coupling a gap in r²SCAN+rVV10 is usually too narrow, so it needn't be nearer the real one than the gap without."], "caution": "Some of these results are doubtful; see the notes after them.", "structure": {"cell": {"a": 6.249, "c": 12.999}, "sites": [["Ag", "4d", 0, 0.5, 0.25], ["In", "2a", 0, 0, 0], ["Ga", "2b", 0, 0, 0.5], ["Te", "8i", 0.2372, 0.2372, 0.3763]], "relaxed_in": "r²SCAN+rVV10", "starting_structure": "a calculated one from the Alexandria database", "slab": {"atoms": 80, "thickness_A": 22.1, "surface_cell": {"a": 7.86, "b": 14.76, "gamma": 98.1}}}, "values": {"mean_surface_energy_J_per_m2": null, "ionisation_energy_eV": null, "electron_affinity_eV": null}, "ground_state": {"method": "r²SCAN+rVV10", "program": "dft", "energy_above_hull_meV_per_atom": 18, "magnetic_order": "none"}, "notes_on_the_results": {"notes": ["More than 3.5 Å below the face, neighbouring atoms move 0.6 Å against each other as the slab relaxes, so it may no longer be a piece of this crystal. So its figures are unreliable, and none is given as a value.", "The remaining notes are on the crystal's structure and ground state.", "Another structure of this formula, one from the Materials Project in space group I-4, lies 17 meV per atom below the crystal."], "on_the_method": {"known_error": "None applies, since it gives no value."}}, "run_times": {"this_property": ["The learned potential PET-OMat, first guess at the structure, which DFT may not use (8 atoms): 16 s on 4 vCPUs (Intel Xeon).", "The learned potential PET-OMat, screening and relaxations of candidate slabs, 3 runs (at most 128 atoms): from 46 s (1 face) to 3.3 min (13 faces) on 16 vCPUs (AMD EPYC), summing to 4.8 min.", "r²SCAN+rVV10 relaxation in a fixed cell, 6 runs (cell with vacuum): from 31 s (16 atoms, 16 k-points, 6 steps) to 9.7 min (80 atoms, 6 k-points, 17 steps) on 16 vCPUs (Intel Xeon), summing to 19 min.", "r²SCAN+rVV10 single point, 5 runs: from 12 s (16 atoms, 9 k-points, cell with vacuum) to 43 s (8 atoms, 150 k-points) on 4 vCPUs, summing to 1.9 min.", "r²SCAN+rVV10 single point, 13 runs: from 24 s (40 atoms, 3 k-points, cell with vacuum) to 7.1 min (80 atoms, 28 k-points, cell with vacuum) on 16 vCPUs (Intel Xeon), summing to 28 min.", "r²SCAN+rVV10 single point with band energies, 3 runs (cell with vacuum): from 63 s (24 atoms, 25 k-points, bands at 16 k-points) to 7.4 min (80 atoms, 8 k-points, bands at 17 k-points) on 16 vCPUs (Intel Xeon), summing to 12 min.", "r²SCAN+rVV10 single point with band energies (8 atoms, 75 k-points, bands at 1 k-point): 13 s on 4 vCPUs (Intel Xeon).", "HSE06 single point with band energies (8 atoms, 75 k-points, bands at 2 k-points): 29 s on 16 vCPUs (Intel Xeon).", "HSE06 single point (8 atoms, 75 k-points): 99 s on 16 vCPUs (Intel Xeon).", "HSE06 single point with band energies (8 atoms, 75 k-points, bands at 3 k-points): 41 s on 16 vCPUs (Intel Xeon).", "HSE06 single point, 2 runs (cell with vacuum): 68 s (16 atoms, 9 k-points) and 4.1 min (40 atoms, 3 k-points) on 16 vCPUs (Intel Xeon).", "Together these used 19 vCPU-hours.", "These runs were for 4 cuts of its faces together."]}}